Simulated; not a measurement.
{"formula": "Nb2CuZn", "space_group": "P4/mmm", "property": "relaxed structure and formation energy", "method": {"name": "r²SCAN", "program": "dft", "known_error": "On alloys and other crystals with few anions or none in our tests, it missed measured formation enthalpies by 0.05 eV per atom and volumes by 1.5% on average. Its competing phases and elements may have used any of our builds. Put on one zero, their energies agreed within 0.13 meV per atom in nine of ten, but about one magnetic run in fifty ended in another state."}, "notes": ["A learned potential took the relaxation's first steps, and DFT finished it. No distortion of lower symmetry was looked for, except any that an order of spins or orbitals brings, so the crystal may be unstable against one.", "The hull is built from a list of measured and predicted phases of these elements, in the same method. Most of those were relaxed by a learned potential and then loosely by DFT, which in a few left the potential's cell as it was.", "In our tests the cohesive energies of 22 transition metals missed by 0.4 eV per atom on average, and a compound carries its elements' errors in proportion.", "The states at the Fermi level are averaged over about 0.1 eV.", "The formation energy is relative to bcc Nb, fcc Cu and hcp Zn.", "Our list of phases has no other structure of this formula, so none was compared."], "values": {"formation_energy_eV_per_atom": -0.018, "energy_above_hull_meV_per_atom": 84, "cohesive_energy_eV_per_atom": 4.58, "band_gap_eV": 0.0, "states_at_fermi_level_per_eV_per_atom": 0.59, "unenhanced_sommerfeld_coefficient_mJ_per_K2_per_mol_of_atoms": 1.39, "density_g_per_cm3": 8.53, "volume_Å3_per_atom": 15.32, "magnetic_order": "none", "dimensions_of_bonding": 3, "is_polar": false, "nearest_neighbours_Å": {"Nb–Cu": 2.75, "Zn–Zn": 2.8}, "neighbours": {"Nb": "4 Cu at 2.75 Å, 4 Nb at 2.80 Å and 4 Zn at 2.81 Å [cuboctahedron]", "Cu": "8 Nb at 2.75 Å and 4 Cu at 2.80 Å [cuboctahedron]", "Zn": "4 Zn at 2.80 Å and 8 Nb at 2.81 Å [cuboctahedron]"}, "shortest_distances_of_other_pairs_Å": {"Cu–Zn": 3.9}, "lowest_mixture_of_other_formulas": [{"formula": "Nb6Zn7", "space_group": "R-3m", "share_of_atoms": 0.464, "formation_energy_eV_per_atom": -0.204, "structure_is_from": "the Materials Project"}, {"formula": "NbCu2", "space_group": "P6/mmm", "share_of_atoms": 0.375, "formation_energy_eV_per_atom": -0.02, "structure_is_by_analogy": true}, {"formula": "Nb", "share_of_atoms": 0.161}], "energy_above_that_mixture_meV_per_atom": 84}, "structure": {"cell": {"a": 2.803, "c": 7.802}, "sites": [["Nb", "2g", 0, 0, 0.245], ["Cu", "1c", 0.5, 0.5, 0], ["Zn", "1d", 0.5, 0.5, 0.5]], "relaxed_in": "r²SCAN", "before_relaxation": {"source": "a calculated one from the Alexandria database", "space_group": "P4/mmm", "cell": {"a": 2.817, "c": 7.919}, "sites": [["Nb", "2g", 0, 0, 0.2458], ["Cu", "1c", 0.5, 0.5, 0], ["Zn", "1d", 0.5, 0.5, 0.5]]}}, "notes_on_the_results": {"notes": ["No lower state came from starting with parallel or opposed spins."]}, "run_times": {"relaxation_and_ground_state": ["The learned potential PET-MAD, first guess at the structure, which DFT may not use (4 atoms): 12 s on 4 vCPUs (AMD EPYC).", "r²SCAN single point, 13 runs: from 5 s (4 atoms, 486 k-points, light settings) to 18 s (8 atoms, 300 k-points, spin-polarised, light settings) on 4 vCPUs (AMD EPYC), summing to 2.0 min.", "r²SCAN relaxation (4 atoms, 588 k-points, 5 steps): 10 s on 4 vCPUs (AMD EPYC).", "r²SCAN relaxation (4 atoms, 3,468 k-points, 5 steps): 10 s on 16 vCPUs (AMD EPYC).", "r²SCAN single point with band energies (4 atoms, 726 k-points, bands at 328 k-points): 10 s on 4 vCPUs (AMD EPYC).", "Together these used 13 vCPU-minutes."]}}